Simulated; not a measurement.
{"formula": "TlPdPu2S4", "space_group": "Cmcm", "property": "Bader charges", "method": {"name": "r²SCAN, with Bader's analysis of the density", "program": "our DFT code", "known_error": "In our tests on over 100 crystals, our DFT code's and VASP's mean charges of an element differed by 0.01 e in the median, and by about 0.3 e at most, in perchlorates, where our DFT code's match a calculation with all the electrons."}, "notes": ["Sites are numbered by element in the order of the structure's list, and are given only where an element's atoms differ by 0.05 e or more.", "A Bader charge is not an oxidation state: in a salt it's usually smaller, and in an alloy it also counts how the atoms share the space.", "Our own script averages the atoms' charges, and gives any maximum of the density on a bond between two like atoms of a non-metal or metalloid to those atoms.", "Electrons between the atoms, as in an electride, count as an atom's unless the density has a maximum there.", "The values leave out spin–orbit coupling.", "The remaining notes are on the crystal's structure and ground state.", "A partly filled 5f shell has several states in r²SCAN, and a calculation can end in one that is up to 0.1 eV per atom above the lowest, with another gap and another ranking of the magnetic orders. In our tests, r²SCAN's volumes for metals with moments on plutonium ran from 6% too small to 10% too large.", "The ground state's moments on plutonium are the spins alone, without the orbital moments that spin–orbit coupling brings. The real moments on plutonium, and their order, may be quite different, and in many such metals they vanish.", "DFT can miss strong correlation in the 5f bands of plutonium, so the real states at the Fermi level may be quite different.", "r²SCAN can give a metal moments that are too large, or that the real one lacks, and can choose the wrong order."], "caution": "The crystal's structure or ground state is in some doubt; see the notes after the results.", "values": {"mean_charges_e": {"Tl": 0.66, "Pd": 0.05, "Pu": 1.81, "S": -1.08}, "charges_of_unlike_sites_e": {"S1": -1.26, "S2": -0.9, "S3": -1.09}, "mean_basin_volumes_Å3": {"Tl": 29.0, "Pd": 18.9, "Pu": 20.0, "S": 26.2}}, "structure": {"cell": {"a": 4.006, "b": 13.795, "c": 13.965}, "sites": [["Tl", "4c", 0, 0.1134, 0.25], ["Pd", "4c", 0, 0.8374, 0.25], ["Pu", "8f", 0, 0.3673, 0.0648], ["S", "4a", 0, 0, 0], ["S", "4c", 0, 0.4347, 0.25], ["S", "8f", 0, 0.264, 0.605]], "relaxed_in": "r²SCAN", "starting_structure": "a calculated one from the Alexandria database"}, "ground_state": {"method": "r²SCAN", "program": "our DFT code", "energy_above_hull_meV_per_atom": 56, "magnetic_order": "ferrimagnetic"}, "notes_on_the_results": {"notes": ["The remaining notes are on the crystal's structure and ground state.", "Spin–orbit coupling takes the ground state's density of states at the Fermi level from 0.66 to 0.86 per eV per atom. So large a change may come from a sharp peak, and is then unreliable."]}, "run_times": {"this_property": ["Our DFT code, r²SCAN single point with Bader charges (16 atoms, 240 k-points, spin-polarised): 7.8 min on 16 vCPUs (Intel Xeon)."]}}